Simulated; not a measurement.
{"formula": "Cs2AuIF8", "space_group": "Immm", "property": "refractive index and optical absorption", "method": {"name": "r²SCAN by independent particles, moved to HSE06's gap, without excitons, local fields, phonons or spin–orbit coupling", "program": "dft", "known_error": "In our tests on 54 crystals with direct gaps over 1.2 eV, it missed the refractive index measured below the gap by 3% on average, while Abbe numbers were about a quarter too high, and absorption near the edge was often only half the measured."}, "notes": ["Local fields, which are strong in a molecule or a molecular ion, would lower the index most along its bonds, and can halve the birefringence. If p, d or f levels of Au and I form a band edge, spin–orbit coupling mixes them, which can brighten a weak or forbidden transition, though not one that parity forbids, and can shrink the spread between polarisations.", "If this gap lies between the filled and the empty d levels of Au, excitations within that shell can absorb light far below it.", "The onsets share the error of HSE06's gap. In our one test on a compound with trivalent Cu, Ag or Au, the mixed-valent AgO, HSE06's gap was a few tenths of an eV narrower than the measured one, though it often overstates other metals' gaps between d levels.", "Coordinates of k are in the reciprocal axes of the conventional cell.", "The remaining notes are on the crystal's structure and ground state.", "In our tests on compounds of Rh, Ir, Pd, Pt or Au with oxygen or a halogen, the gap in r²SCAN was typically 30 to 50% narrower than HSE06's, which may itself be too wide."], "caution": "Some of these results are doubtful; see the notes after them.", "structure": {"cell": {"a": 5.382, "b": 6.88, "c": 12.72}, "sites": [["Cs", "4i", 0, 0, 0.2188], ["Au", "2b", 0, 0.5, 0.5], ["I", "2d", 0.5, 0, 0.5], ["F", "4g", 0, 0.2043, 0], ["F", "4j", 0.5, 0, 0.339], ["F", "8l", 0, 0.3059, 0.3897]], "relaxed_in": "r²SCAN", "starting_structure": "a calculated one, made by putting other elements into a structure from the Materials Project or the Crystallography Open Database and relaxing it with the learned potential PET-OMat"}, "values": {"refractive_index_at_long_wavelengths": 1.64, "electronic_permittivity": 2.69, "refractive_index_at_589_nm": 1.66, "refractive_index_at_589_nm_by_polarisation": {"along a": 1.5, "along b": 1.73, "along c": 1.74}, "birefringence_at_long_wavelengths": 0.222, "birefringence_at_589_nm": 0.241, "abbe_number": 42, "onset_of_direct_absorption_at_1_per_μm_eV": 6.15, "onset_above_band_gap_eV": 2.82, "onset_of_direct_absorption_at_10_per_μm_eV": 6.23, "direct_absorption_at_589_nm_per_μm": 0, "efficiency_of_an_ideal_solar_cell_0.5_μm_thick_by_direct_absorption_percent": 0.0}, "ground_state": {"method": "r²SCAN", "program": "dft", "energy_above_hull_meV_per_atom": 21, "magnetic_order": "none"}, "notes_on_the_results": {"notes": ["Every transition is moved up by 1.32 eV, which makes the least direct gap 3.33 eV, as in HSE06. That is also its band gap, to within 0.02 eV.", "The transition across r²SCAN's least direct gap, at a point near k = (0, 0.58, 0), is forbidden or nearly so: its Kane energy 2|p|²/m is under 0.01 eV. No transition at that point up to 3.0 eV higher has a mean Kane energy of 1 eV.", "Direct absorption that is under 1 per μm, but can still matter in a thick piece, begins at the least direct gap of 3.33 eV.", "Some polarisation reaches 1 per μm at 5.91 eV, but from 5.94 to 6.13 eV none does, and only at 6.63 eV do they all. By axis, it is first reached at 6.63 eV along a, 5.91 eV along b and 5.92 eV along c. In between, the strongest absorption falls back to 0.00 per μm, at 6.05 eV.", "Up to 10 eV, the mean ε₂, smoothed by 0.1 eV, has peaks of 4.9 at 7.1 eV, 7.6 at 7.5 eV, 0.87 at 8.3 eV and 3.2 at 9.4 eV.", "Spin–orbit coupling, which is left out, widens the least direct gap by 0.17 eV, and may move the onsets by as much.", "A weaker band lies below the main absorption, and the onset at 1 per μm may be either's.", "In hindsight, the test on AgO probably shows no error of HSE06's."]}, "run_times": {"this_property": ["HSE06 single point with band energies (12 atoms, 48 k-points, bands at 5 k-points): 27 s on 16 vCPUs (Intel Xeon).", "r²SCAN single point with independent-particle optics (12 atoms, 80 k-points, 40-point k-mesh for the optics, 101 bands, k·p interpolation between the k-points): 74 s on 4 vCPUs (Intel Xeon).", "r²SCAN single point with independent-particle optics (12 atoms, 80 k-points, 1 k-point for the optics, 20 empty bands): 25 s on 4 vCPUs (Intel Xeon).", "Together these used 14 vCPU-minutes."]}}